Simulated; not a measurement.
{"formula": "Tl2Re3S6", "space_group": "C2/c", "property": "effective masses", "method": {"name": "r²SCAN without spin–orbit coupling or phonons, as the bare bands' conductivity masses, averaged over each edge's carriers at 300 K", "program": "The DFT code and BoltzTraP2 26.3.1", "known_error": "In our tests against HSE06 with spin–orbit coupling, r²SCAN's mean masses were 8% off for the electrons of 12 semiconductors and 13% off for the holes of nine, which were mostly too light."}, "notes": ["A carrier's mass is the harmonic mean over directions.", "The distance to the next band is the least at one k-point, among the states within 0.1 eV of the edge.", "Spin–orbit coupling on its heavy atoms can change the masses markedly.", "Coordinates of k are in the reciprocal axes of the conventional cell.", "The remaining notes are on the crystal's structure and ground state.", "The gap in r²SCAN is typically 20 to 30% too narrow, by our tests.", "With spin–orbit coupling a gap in r²SCAN is usually too narrow, so it needn't be nearer the real one than the gap without."], "caution": "Some of these results are doubtful; see the notes after them.", "structure": {"cell": {"a": 16.83, "b": 9.721, "c": 11.889, "beta": 90.39}, "sites": [["Tl", "4e", 0, 0.09, 0.25], ["Tl", "4e", 0, 0.7008, 0.25], ["Tl", "8f", 0.1089, 0.2458, 0.4879], ["Re", "8f", 0.158, 0.3484, 0.0215], ["Re", "8f", 0.2073, 0.1726, 0.8709], ["Re", "8f", 0.209, 0.1076, 0.085], ["S", "8f", 0.0342, 0.4732, 0.0718], ["S", "8f", 0.0865, 0.1374, 0.978], ["S", "8f", 0.1471, 0.0788, 0.6969], ["S", "8f", 0.1636, 0.4023, 0.825], ["S", "8f", 0.1675, 0.2817, 0.2159], ["S", "8f", 0.2424, 0.4556, 0.5606]], "relaxed_in": "r²SCAN", "starting_structure": "a calculated one from the Materials Project"}, "values": {"electron_mass_mₑ": 1.6, "electron_masses_by_direction_mₑ": {"at 22° from c": 0.89, "at 13° from [101]": 1.7, "along b": 5.3}, "electron_density_of_states_mass_mₑ": 2.6, "effective_density_of_conduction_states_at_300_K_per_cm3": 1.1e+20, "conduction_bottom_at": "near k = (0, 0.31, 0)", "distance_to_the_next_conduction_band_eV": 0.04, "hole_mass_mₑ": 0.85, "hole_masses_by_direction_mₑ": {"at 4° from a": 0.51, "along b": 1.2, "at 4° from the normal to the ab plane": 1.4}, "hole_density_of_states_mass_mₑ": 0.82, "effective_density_of_valence_states_at_300_K_per_cm3": 1.9e+19, "valence_top_at": "zone-boundary point k = (1, 0, 0)", "distance_to_the_next_valence_band_eV": 0.18}, "ground_state": {"method": "r²SCAN", "program": "dft", "energy_above_hull_meV_per_atom": 0, "magnetic_order": "none"}, "notes_on_the_results": {"notes": ["With spin–orbit coupling the conduction bottom is at Γ, so the electrons' masses may differ from these.", "The remaining notes are on the crystal's structure and ground state.", "The ground state's band edges weren't searched for again with spin–orbit coupling, so its gap with that may be too wide."]}, "run_times": {"this_property": ["r²SCAN single point with band energies, 7 runs (44 atoms, 16 k-points): from 10 s (bands at 1 k-point) to 3.5 min (bands at 320 k-points) on 16 vCPUs (AMD EPYC), summing to 12 min.", "BoltzTraP2, band interpolation and Boltzmann transport (44 atoms, 13 bands, 417 irreducible k-points): 8 s on 4 vCPUs (AMD EPYC).", "Together these used 3.1 vCPU-hours."]}}